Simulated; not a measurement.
{"formula": "Ca4PCl5", "space_group": "C2/m", "property": "spin–orbit splittings at the band edges", "method": {"name": "r²SCAN with spin–orbit coupling", "program": "dft", "known_error": "In our tests on 11 semiconductors with no atom heavier than tellurium, r²SCAN's split-off energies were typically 5% under the measured ones (in Carrier and Wei, arXiv:cond-mat/0403409), while its gaps are usually too narrow, and its spin splittings have had only one test against measurement (Sakano et al., arXiv:1205.3005)."}, "notes": ["The bands, and so the gap, were made self-consistent with spin–orbit coupling, with no atom moved.", "The crystal has an inversion, which with time reversal keeps every level twofold, so no band's spins are split.", "Coordinates of k are in the reciprocal axes of the conventional cell.", "The remaining notes are on the crystal's structure and ground state.", "The gap of a halide in r²SCAN+rVV10 is typically 25 to 35% too narrow, by our tests."], "structure": {"cell": {"a": 17.398, "b": 4.083, "c": 7.892, "beta": 107.23}, "sites": [["Ca", "4i", 0.1682, 0, 0.1199], ["Ca", "4i", 0.4976, 0, 0.7549], ["P", "2a", 0, 0, 0], ["Cl", "2c", 0, 0, 0.5], ["Cl", "4i", 0.3312, 0, 0.132], ["Cl", "4i", 0.3303, 0, 0.6511]], "relaxed_in": "r²SCAN+rVV10", "starting_structure": "a calculated one from the Alexandria database"}, "values": {"r²SCAN_gap_without_the_coupling_eV": 2.22, "r²SCAN_gap_with_the_coupling_eV": 2.22, "valence_top_at": "Γ", "conduction_bottom_at": "zone-boundary point k = (1, 0, 0)", "valence_spin_splitting_meV": 0, "valence_spin_splitting_coefficient_α_eV_Å": 0, "conduction_spin_splitting_meV": 0, "conduction_spin_splitting_coefficient_α_eV_Å": 0}, "ground_state": {"method": "r²SCAN+rVV10", "program": "dft", "energy_above_hull_meV_per_atom": 19, "magnetic_order": "none"}, "notes_on_the_results": {"notes": ["Without the coupling, neither edge is a threefold level that lies clear of the other bands, so no split-off energy is given."]}, "run_times": {"this_property": ["r²SCAN single point, 2 runs (10 atoms): 5 s (36 k-points) and 10 s (160 k-points) on 4 vCPUs (AMD EPYC).", "r²SCAN single point with band energies (10 atoms, 36 k-points, bands at 85 k-points): 16 s on 16 vCPUs (Intel Xeon).", "r²SCAN single point with band energies (10 atoms, 36 k-points, bands at 10 k-points): 8 s on 4 vCPUs (AMD EPYC).", "r²SCAN+SOC single point with band energies (10 atoms, 36 k-points, with a search for the band edges over many further k-points): 12 s on 16 vCPUs (Intel Xeon).", "Together these used 9.0 vCPU-minutes."]}}